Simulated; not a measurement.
{"title": "Selective deposition: binding and first reactions of BuSH [butanethiol] on Ru(0001), with a quarter layer of O in hcp hollows (2×2)", "notation": "A star marks what is bound to the surface.", "series": [{"series": "Selective deposition: BuSH [butanethiol] on each surface", "what_changes": "the surface"}, {"series": "Selective deposition: each inhibitor on Ru(0001), with a quarter layer of O in hcp hollows (2×2)", "what_changes": "the inhibitor"}], "method": {"slab": "The slab was cut from the bulk crystal, with 4 atomic layers. The lowest 2 are held at the bulk's places. For this record DFT relaxed all but the 32 held atoms of the slab's 68 (Ru₆₄O₄), in a periodic cell of 10.79 by 10.79 Å at 120° (1.01 nm²) that is 27.5 Å high.", "dft": "Plane-wave PAW DFT, with a cutoff of 540 eV (around which the plane waves fade out), a 3×3 mesh of k-points shifted from Γ by 0.5 and 0.5 of a step, Gaussian smearing of 0.2 eV and a dipole correction. Each gas is one molecule in a box, at the same cutoff. Structures were converged on r²SCAN+rVV10's own forces, to 0.03 eV/Å unless a doubt says otherwise, by our optimiser, in which a learned potential only chooses the next point. Each energy is then a single point with a search for lower electronic states, magnetic ones included. The values in optB88-vdW, rev-vdW-DF2 and RPBE are such single points on r²SCAN+rVV10's structures, and not those methods' own minima or saddles. RPBE has no dispersion term, so can put a state that dispersion binds, as it does a large adsorbed molecule, far too high.", "search_for_poses": "Poses of the whole molecule were proposed by the learned potential PET-MAD-S 1.6.0 and another learned potential, from 240 starts and by brief heating. DFT relaxed 6 of the lowest. The bound state is the lowest that stayed whole, of those and of the reactions' own starts, and a lower one may exist.", "search_for_reactions": "The sorts of reaction were chosen by rule, from the molecule's groups and the face's sites. Each was searched with the potential PET-MAD (PET-MAD-S 1.6, learned from r²SCAN without spin), with D3(BJ) added, from many docked starts at a few sites of each kind and from the lowest poses, by climbing from half-made bonds and by driving them. DFT followed the likeliest paths of the likeliest sorts, going by their tops and by how firmly their products are held. A product is its own path's, and a lower one may lie at another site. A saddle has a negative curvature in DFT, and was followed down on both sides. No barrier was searched for between the gas, the bound state and a path's own start. A lower path, or another reaction altogether, may exist.", "warnings": "The optimiser's points go through the program's interface for dynamics, which can warn of a trajectory's energy whenever the search jumps to an unrelated structure. A real change of electronic state at a given structure shows against its single point, and is then listed as a doubt.", "states": "All of these are r²SCAN+rVV10's, unless a key names another method. An atom's number is its place in the cell, and a bonded neighbour is any atom within about 1.3 times the sum of the covalent radii, which at a saddle can be a mere contact. Energies count from the surface before the step, with any arriving gas far away. An imaginary wavenumber is from DFT's curvature along a direction that the optimiser's model gave, so its size is a lower limit. Where a molecule has no bound empty level, its LUMO is a state of its box. A d band's centre is taken from 10 eV below the Fermi level to 5 eV above. The dipole is the whole cell's, and is positive where its positive end is on top. Lists of vibrations hold the other atoms still, and so can give a smaller imaginary one. Positions are those of the molecule and the atoms that hold it, with the vacuum along +z."}, "known_errors": ["This method's transition states missed our check against measurements: r²SCAN+rVV10 put 18 of 19, mostly of small molecules on silicon and metals, lower against the gas than experiments do, and was off by 0.38 eV on average (76% of their mean size, or 3.7 decades in a rate at 250 °C), and rev-vdW-DF2 by 0.30 eV (59%). A second check judged r²SCAN+rVV10's mean errors by pass marks that we fixed beforehand. Its measurements are mostly of small molecules, and its desorptions mostly of weakly bound ones, near 200 K. The 55 free-energy barriers to desorption from metals were 22% off, mostly too high, which passes, but is no better than guessing one value for all (rev-vdW-DF2 was 30% off, mostly too low, and misses). Without Au and Ag r²SCAN+rVV10's error is 32%, which would miss. The 31 on bare oxides and graphite were 18% off, which passes (rev-vdW-DF2 was 29% off, and misses). The 20 prefactors of desorption were 1.5 decades off, mostly too high, which only just passes, but is no better than guessing one value for all. The 16 free-energy barriers to a first reaction on metals were 26% off, mostly too low, which misses (rev-vdW-DF2 was 26% off, mostly too low, and misses). The 14 free-energy barriers to a layer's decomposition on metals were 51% off, mostly too high, which misses, and is no better than guessing one value for all (rev-vdW-DF2 was 50% off, and misses). The worst was four times too high, in a perfect layer that left its fragments no free site, and 3 more layers gave no value. The 10 chances that a precursor reacts at a collision were 4.2 decades off, too high in 8, which misses, and is no better than guessing one value for all (rev-vdW-DF2 was 4.0 decades off, too high in 8, and misses). About half of those references are our estimates from the dose that saturates a face, whereas the calculation is for its best site. The 12 chances that H₂ or CH₄ reacts at a collision with a metal were 1.6 decades off, too high in 12, which passes (rev-vdW-DF2 was 1.0 decades off, too high in 10, and passes). The 43 full layers' densities were 27% off, which misses. On metals the outcome was right for 42 of 43 molecules that react on heating, and 18 of 27 that leave whole, which misses. Another 5 of its slowest cases hadn't ended. No rate was checked for a precursor of Mo, Ru or Hf, on a native oxide, or for any precursor on a layer.", "In r²SCAN+rVV10, 39 bound states moved by 0.02 eV on average (1% of the binding), and by 0.2 eV at most. The tops of 34 fastest reactions moved by 0.11 eV (11% of the barrier): four were lower by 0.1 to 0.5 eV, and three were higher, the worst by 0.8 and 1.2 eV. Once a slower reaction's top fell by 0.5 eV, which made it the fastest. Both searches share their potentials and their rules for sites, so they can miss the same path.", "Outside the rates, energies are electronic ones, extrapolated to no smearing, with no zero-point, thermal or entropy terms and no spin–orbit coupling. They hold for this slab and coverage, and the slab's size wasn't varied for this case.", "The face is one ideal slab, without steps, defects or impurities other than any that its description names, and it carries one such molecule in each cell.", "These are calculated steps on ideal slabs, and no forecast of whether or where a film grows, even where the methods agree. A rule that we built on such steps called 22 of 50 published cases of selective deposition rightly (44%), where always saying “no selectivity” gets 25."], "binding": {"value": {"quantity": "adsorption energy, which is negative where it binds. With its sign turned it's the barrier to desorption, if none lies in the way of adsorption", "eV": {"r²SCAN+rVV10": -1.9, "optB88-vdW": -1.74, "rev-vdW-DF2": -1.67, "RPBE": -0.35}, "agreement": "The slab's 3 methods with dispersion agree on the sign, and span 0.23 eV, or 12% of r²SCAN+rVV10's value. RPBE, without dispersion, has the same sign as r²SCAN+rVV10."}, "relaxed_poses_above_the_lowest_in_r²SCAN+rVV10_eV": "0.00, 0.01, 0.01, 0.02, 0.03, 0.10. These are the relaxations' own energies, before any search for a lower magnetic state.", "held_by": "1 bond between its S and the face's Ru and 1 hydrogen bond between its H and the face's O", "shortest_distances_Å": {"its S to the face's Ru": 2.4, "its H to the face's O": 2.27}, "states": {"the surface alone": {"bonded_neighbours_Å": {"Ru49": "O65 2.00, 9 Ru at 2.54 to 2.86", "Ru54": "9 Ru at 2.55 to 2.70"}, "bader_charges_e": {"Ru49": 0.24, "Ru54": -0.01}, "work_function_eV": 5.29, "d_band_centres_from_the_fermi_level_eV": {"Ru49": -1.88, "Ru54": -1.7}, "dipole_e_Å": -0.09}, "the free molecule": {"bonded_neighbours_Å": {"S73": "H83 1.34, C72 1.82", "H80": "C71 1.10"}, "bader_charges_e": {"S73": 0.0, "H80": -0.02}, "homo_lumo_gap_eV": {"r²SCAN+rVV10": 5.37}}, "the bound molecule": {"bonded_neighbours_Å": {"Ru49": "O65 2.01, 9 Ru at 2.54 to 2.87", "Ru54": "S73 2.40, 9 Ru at 2.60 to 2.72", "S73": "H83 1.35, C72 1.84, Ru54 2.40", "H80": "C71 1.10"}, "bader_charges_e": {"Ru49": 0.24, "Ru54": 0.05, "S73": 0.01, "H80": -0.02, "sum over the atoms from the gas": 0.14}, "work_function_eV": 4.29, "dipole_e_Å": 0.47}}, "vibrations": {"method": "r²SCAN+rVV10, harmonic, with imaginary wavenumbers written as negative", "moving_atoms": "C4H10S", "zero_point_energy_less_the_reactants_eV": 0.04, "wavenumbers_per_cm": [3108, 3096, 3065, 3044, 3040, 3023, 3006, 2974, 2912, 2583, 1491, 1480, 1472, 1464, 1448, 1392, 1373, 1324, 1318, 1293, 1231, 1211, 1125, 1074, 1061, 1031, 923, 908, 853, 781, 731, 683, 581, 391, 326, 255, 244, 214, 168, 153, 110, 90, 67, 36, 14]}, "positions_Å": "Ru49 1.41 0.73 12.36; Ru54 2.69 3.12 12.35; C69 0.71 -1.25 16.23; C70 0.61 0.27 16.38; C71 1.84 0.98 15.84; C72 1.67 2.48 15.77; S73 2.99 3.23 14.73; H74 0.78 -1.52 15.17; H75 1.60 -1.64 16.72; H76 -0.16 -1.75 16.65; H77 0.46 0.53 17.43; H78 -0.27 0.63 15.84; H79 2.73 0.72 16.43; H80 2.04 0.59 14.83; H81 1.79 2.95 16.75; H82 0.71 2.76 15.35; H83 2.69 4.52 15.00"}, "reactions": [{"sort": "scission of its S–H bond on the face's metal atoms", "equation": "BuSH → SBu* + H*, by S–H scission, on the face's metal atoms", "reacting_bonds": {"where_the_path's_search_began": "with the molecule's H brought to a Ru atom bonded to nine Ru, and its S to a Ru atom bonded to one O and nine Ru", "bonds_to_break": ["S73–H83"], "pairs_that_the_search_drew_together": ["H83–Ru56", "S73–Ru60"]}, "outcome": "One saddle was found on the path. The product has a lower form, which a learned potential found and DFT relaxed, and the way to it wasn't calculated. The reaction energy is that form's.", "values": [{"quantity": "barrier, from the bound molecule to the highest saddle", "eV": {"r²SCAN+rVV10": 0.57, "optB88-vdW": 0.64, "rev-vdW-DF2": 0.57, "RPBE": 0.78}, "agreement": "The slab's 3 methods with dispersion span 0.07 eV, or 12% of r²SCAN+rVV10's value."}, {"quantity": "energy of the highest saddle, from the reactants apart", "eV": {"r²SCAN+rVV10": -1.34, "optB88-vdW": -1.11, "rev-vdW-DF2": -1.1, "RPBE": 0.43}, "agreement": "The slab's 3 methods with dispersion agree on the sign, and span 0.24 eV, or 18% of r²SCAN+rVV10's value. RPBE, without dispersion, has the opposite sign to r²SCAN+rVV10."}, {"quantity": "reaction energy with all the products on the surface, from the reactants apart", "eV": {"r²SCAN+rVV10": -2.57, "optB88-vdW": -2.12, "rev-vdW-DF2": -2.22, "RPBE": -0.63}, "agreement": "The slab's 3 methods with dispersion agree on the sign, and span 0.45 eV, or 18% of r²SCAN+rVV10's value. RPBE, without dispersion, has the same sign as r²SCAN+rVV10."}], "notes": ["In the potential, 1 of the 41 paths that were found reached the product with no saddle."], "states": [{"state": "the path's start", "is": "a minimum", "energy_eV": -1.91, "lengths_Å": {"S73–H83": 1.35, "H83–Ru56": 2.99, "S73–Ru60": 3.38}, "bonded_neighbours_Å": {"Ru56": "S73 2.40, 9 Ru at 2.60 to 2.72", "Ru60": "O68 2.00, 9 Ru at 2.53 to 2.87", "S73": "H83 1.35, C72 1.85, Ru56 2.40", "H83": "S73 1.35"}, "bader_charges_e": {"Ru56": 0.05, "Ru60": 0.25, "S73": 0.01, "H83": 0.03, "sum over the atoms from the gas": 0.14}, "work_function_eV": 4.21, "dipole_e_Å": 0.51, "other_bonds_since_the_reactants": "Ru56–S73 formed"}, {"state": "the saddle", "is": "a saddle", "energy_eV": -1.34, "lengths_Å": {"S73–H83": 1.69, "H83–Ru56": 1.82, "S73–Ru60": 3.42}, "imaginary_wavenumber_per_cm": 748, "bonded_neighbours_Å": {"Ru56": "H83 1.82, S73 2.41, 9 Ru at 2.60 to 2.74", "Ru60": "O68 2.00, 9 Ru at 2.53 to 2.87", "S73": "H83 1.69, C72 1.84, Ru56 2.41", "H83": "S73 1.69, Ru56 1.82"}, "bader_charges_e": {"Ru56": 0.09, "Ru60": 0.26, "S73": -0.19, "H83": -0.02, "sum over the atoms from the gas": -0.12}, "work_function_eV": 4.5, "dipole_e_Å": 0.34}, {"state": "the path's end", "is": "a minimum", "energy_eV": -2.47, "lengths_Å": {"S73–H83": 2.86, "H83–Ru56": 1.85, "S73–Ru60": 3.64}, "bonded_neighbours_Å": {"Ru56": "H83 1.85, S73 2.37, 9 Ru at 2.60 to 2.77", "Ru60": "O68 2.00, 9 Ru at 2.52 to 2.87", "S73": "C72 1.85, Ru55 2.27, Ru51 2.29, Ru56 2.37", "H83": "Ru53 1.83, Ru56 1.85, Ru52 1.90"}, "bader_charges_e": {"Ru56": 0.13, "Ru60": 0.24, "S73": -0.29, "H83": -0.22, "sum over the atoms from the gas": -0.34}, "work_function_eV": 4.27, "dipole_e_Å": 0.49, "other_bonds_since_the_reactants": "Ru51–S73, Ru52–H83, Ru53–H83, Ru55–S73 and Ru56–S73 formed"}, {"state": "the settled product", "bonded_neighbours_Å": {"Ru56": "S73 2.36, 9 Ru at 2.57 to 2.74", "Ru60": "O68 2.00, 9 Ru at 2.52 to 2.86", "S73": "C72 1.86, Ru55 2.29, Ru51 2.30, Ru56 2.36", "H83": "Ru49 1.88, Ru52 1.89, Ru53 1.89"}, "bader_charges_e": {"Ru56": 0.08, "Ru60": 0.24, "S73": -0.3, "H83": -0.24}, "work_function_eV": 4.15, "dipole_e_Å": 0.55}], "vibrations_at_its_top": {"method": "r²SCAN+rVV10, harmonic, with imaginary wavenumbers written as negative", "moving_atoms": "C4H10S", "zero_point_energy_less_the_reactants_eV": -0.13, "wavenumbers_per_cm": [3110, 3089, 3059, 3045, 3030, 3025, 3007, 2857, 2784, 1479, 1463, 1454, 1436, 1412, 1362, 1347, 1313, 1299, 1278, 1229, 1198, 1168, 1099, 1064, 1054, 1015, 896, 889, 756, 724, 675, 628, 393, 340, 270, 262, 219, 176, 160, 113, 94, 81, 61, 51, -746]}, "positions_Å": {"the saddle": "Ru56 -0.01 7.77 12.36; Ru60 2.71 7.88 12.37; C69 -2.27 3.32 15.63; C70 -2.14 4.74 16.17; C71 -0.89 5.45 15.67; C72 -1.00 6.97 15.73; S73 0.24 7.90 14.75; H74 -2.39 3.36 14.52; H75 -1.37 2.72 15.81; H76 -3.14 2.80 16.02; H77 -2.15 4.71 17.26; H78 -3.03 5.31 15.86; H79 0.00 5.11 16.20; H80 -0.72 5.16 14.62; H81 -0.84 7.33 16.75; H82 -1.99 7.29 15.41; H83 -0.92 8.56 13.72", "the settled product": "Ru49 -3.99 10.11 12.38; Ru51 -1.33 5.41 12.43; Ru52 -2.73 7.87 12.36; Ru53 -1.41 10.10 12.38; Ru55 1.33 5.41 12.44; Ru56 0.01 7.80 12.32; Ru60 2.72 7.89 12.36; C69 -2.61 3.01 15.54; C70 -1.94 4.29 16.02; C71 -0.42 4.22 15.95; C72 0.23 5.59 15.82; S73 0.00 6.25 14.10; H74 -2.35 2.84 14.47; H75 -2.26 2.12 16.06; H76 -3.70 3.06 15.61; H77 -2.25 4.50 17.05; H78 -2.30 5.12 15.42; H79 -0.01 3.74 16.84; H80 -0.10 3.60 15.11; H81 1.32 5.57 15.95; H82 -0.21 6.34 16.48; H83 -2.71 9.36 13.53"}}, {"sort": "scission of its S–H bond at the face's O", "equation": "BuSH → SBu* + H*, by S–H scission, with the H going to the face's O", "reacting_bonds": {"where_the_path's_search_began": "with the molecule's H brought to an O atom bonded to three Ru, and its S to a Ru atom bonded to one O and nine Ru", "bonds_to_form": ["H83–O67"], "bonds_to_break": ["S73–H83"], "pairs_that_the_search_drew_together": ["S73–Ru59"]}, "outcome": "One saddle was found on the path. The product has a lower form, which a learned potential found and DFT relaxed, and the way to it wasn't calculated. The reaction energy is that form's.", "values": [{"quantity": "barrier, from the bound molecule to the highest saddle", "eV": {"r²SCAN+rVV10": 0.52, "optB88-vdW": 0.54, "rev-vdW-DF2": 0.51, "RPBE": 0.58}, "agreement": "The slab's 3 methods with dispersion span 0.03 eV, or 6% of r²SCAN+rVV10's value."}, {"quantity": "energy of the highest saddle, from the reactants apart", "eV": {"r²SCAN+rVV10": -1.38, "optB88-vdW": -1.21, "rev-vdW-DF2": -1.16, "RPBE": 0.23}, "agreement": "The slab's 3 methods with dispersion agree on the sign, and span 0.22 eV, or 16% of r²SCAN+rVV10's value. RPBE, without dispersion, has the opposite sign to r²SCAN+rVV10."}, {"quantity": "reaction energy with all the products on the surface, from the reactants apart", "eV": {"r²SCAN+rVV10": -2.24, "optB88-vdW": -1.95, "rev-vdW-DF2": -2.0, "RPBE": -0.72}, "agreement": "The slab's 3 methods with dispersion agree on the sign, and span 0.29 eV, or 13% of r²SCAN+rVV10's value. RPBE, without dispersion, has the same sign as r²SCAN+rVV10."}], "states": [{"state": "the saddle", "is": "a saddle", "energy_eV": -1.38, "lengths_Å": {"H83–O67": 1.2, "S73–H83": 1.67, "S73–Ru59": 3.46}, "angles_deg": {"S73–H83–O67": 152}, "imaginary_wavenumber_per_cm": 1049, "bonded_neighbours_Å": {"Ru59": "O68 1.99, 9 Ru at 2.53 to 2.86", "O67": "H83 1.20, Ru58 2.08, Ru53 2.09, Ru57 2.14", "S73": "H83 1.67, C72 1.84, Ru54 2.39", "H83": "O67 1.20, S73 1.67"}, "bader_charges_e": {"Ru59": 0.27, "O67": -1.05, "S73": -0.33, "H83": 0.46, "sum over the atoms from the gas": 0.2}, "work_function_eV": 4.53, "dipole_e_Å": 0.33, "other_bonds_since_the_reactants": "Ru54–S73 formed"}, {"state": "the settled product", "bonded_neighbours_Å": {"Ru59": "O68 2.04, S73 2.33, 9 Ru at 2.62 to 2.85", "O67": "H83 0.96, Ru56 2.17, Ru57 2.20, Ru53 2.20", "S73": "C72 1.85, Ru58 2.29, Ru54 2.29, Ru59 2.33", "H83": "O67 0.96"}, "bader_charges_e": {"Ru59": 0.32, "O67": -1.17, "S73": -0.36, "H83": 0.6}, "work_function_eV": 3.98, "dipole_e_Å": 0.64}]}], "other_sorts_that_were_searched": [{"sort": "scission of one of its C–H bonds on the face's metal atoms", "equation": "BuSH → C₄H₉S* + H*, by C–H scission, on the face's metal atoms", "outcome": "The potential ranked it behind those above, so DFT didn't follow it."}, {"sort": "scission of one of its C–H bonds at the face's O", "equation": "BuSH → C₄H₉S* + H*, by C–H scission, with the H going to the face's O", "outcome": "The potential ranked it behind those above, so DFT didn't follow it."}, {"sort": "scission of its C–S bond", "equation": "BuSH → SH* + C₄H₉*", "outcome": "The potential ranked it behind those above, so DFT didn't follow it."}], "rates": {"about": "Rates are by transition-state theory, from each named method's energies on r²SCAN+rVV10's structures, with a value for each temperature. The spread is the range of the methods' logarithms. rev-vdW-DF2 and optB88-vdW are close kin, so their agreement shows little. Gases are ideal, with their translation, rigid rotation, symmetry number and spin. Calculated vibrations are r²SCAN+rVV10's harmonic ones, of the whole molecule and of the surface's light atoms that it engages. A small imaginary one counts as real, and any under 50 cm⁻¹ is raised to that. Estimated vibrations come from a rule of ours, which turns a gas's rigid motions into soft vibrations and is fitted to calculated ones, so their prefactors are only typical ones. On 919 calculated states, most of them outside that fit, it misses the free energy's thermal part by 12% on average (about 13-fold in a rate at 280 °C), and by far more with bulky ligands, so it's shifted to match a like calculated state where there is one. Every site is taken to cover 0.2 nm², to match the calculated one, to ignore its neighbours and to trap each molecule that strikes it while it's empty. Desorption follows from that by detailed balance. “At once” marks a constant over kT/h, about 10¹³ s⁻¹, where this theory fails and no spread is given. A reaction's rate is how fast an unreacted site is converted for good, if that were its only reaction. A product can fall back until its by-product leaves, or until a further step uses it up, which is assumed to take a second. Only the time that a site spends unreacted is counted, so a rate can exceed that step's. An H atom that splits off an arriving molecule on a metal is assumed not to return. The rate includes the wait for a molecule, so it can't exceed the collisions, and methods that all reach that limit may still differ on the barrier. Tunnelling, other conformers and a weakly bound molecule's free gliding are left out, so the spread isn't the whole error. These are single steps on an ideal face, and not rates of growth.", "celsius": [150, 250, 350, 450], "gas_pressure_Pa": 10, "log10_collisions_with_a_site_per_second": [4.4, 4.4, 4.3, 4.3], "the_whole_molecule": {"vibrations": "calculated", "entropy_of_adsorption_J_per_mol_K_at_250_C_and_1_bar": -190, "desorption": {"log10_prefactor_per_second_at_250_C": 18.1, "arrhenius_activation_energy_eV_at_250_C": {"r²SCAN+rVV10": 1.8, "rev-vdW-DF2": 1.58, "optB88-vdW": 1.64}, "log10_rate_constant_per_second": {"r²SCAN+rVV10": [-3.4, 0.7, 3.5, 5.5], "rev-vdW-DF2": [-0.7, 2.9, 5.3, 7.0], "optB88-vdW": [-1.5, 2.3, 4.8, 6.6], "spread": [2.7, 2.2, 1.8, 1.5]}}, "log10_share_of_sites_taken_if_it_did_not_react": {"r²SCAN+rVV10": [0.0, 0.0, -0.1, -1.2], "rev-vdW-DF2": [0.0, 0.0, -1.0, -2.7], "optB88-vdW": [0.0, 0.0, -0.6, -2.3], "spread": [0.0, 0.0, 0.9, 1.5]}}, "reactions": [{"equation": "BuSH → SBu* + H*, by S–H scission, on the face's metal atoms", "vibrations": "calculated and estimated", "over_its_transition_state_from_the_bound_molecule": {"log10_prefactor_per_second_at_250_C": 13.1, "arrhenius_activation_energy_eV_at_250_C": {"r²SCAN+rVV10": 0.43, "rev-vdW-DF2": 0.44, "optB88-vdW": 0.5}, "log10_rate_constant_per_second": {"r²SCAN+rVV10": [8.0, 8.9, 9.6, 10.1], "rev-vdW-DF2": [7.9, 8.9, 9.5, 10.1], "optB88-vdW": [7.1, 8.3, 9.0, 9.6], "spread": [0.9, 0.6, 0.6, 0.5]}}, "log10_reverse_rate_constant_per_second": {"r²SCAN+rVV10": [-0.8, 1.7, 3.4, 4.7], "rev-vdW-DF2": [0.6, 2.8, 4.3, 5.4], "optB88-vdW": [1.9, 3.8, 5.2, 6.2], "spread": [2.7, 2.1, 1.8, 1.5]}, "log10_chance_that_a_colliding_molecule_reacts_before_it_leaves": {"r²SCAN+rVV10": [0.0, 0.0, 0.0, 0.0], "rev-vdW-DF2": [0.0, 0.0, 0.0, 0.0], "optB88-vdW": [0.0, 0.0, 0.0, 0.0], "spread": [0.0, 0.0, 0.0, 0.0]}, "log10_rate_per_site_per_second_if_it_were_the_only_reaction": {"r²SCAN+rVV10": [4.4, 4.4, 4.3, 4.3], "rev-vdW-DF2": [4.4, 4.4, 4.3, 4.3], "optB88-vdW": [4.4, 4.4, 4.3, 4.3], "spread": [0.0, 0.0, 0.0, 0.0]}}, {"equation": "BuSH → SBu* + H*, by S–H scission, with the H going to the face's O", "note": "By r²SCAN+rVV10 at 250 °C its product mostly falls back, so its rate rests on the assumed further step, and would be higher if that is quicker.", "vibrations": "calculated", "over_its_transition_state_from_the_bound_molecule": {"log10_prefactor_per_second_at_250_C": 13.0, "log10_rate_constant_per_second": {"r²SCAN+rVV10": [7.9, 8.9, 9.6, 10.0], "rev-vdW-DF2": [8.0, 9.0, 9.6, 10.1], "optB88-vdW": [7.7, 8.7, 9.4, 9.9], "spread": [0.3, 0.3, 0.2, 0.2]}}, "log10_rate_per_site_per_second_if_it_were_the_only_reaction": {"r²SCAN+rVV10": [4.1, 3.6, 3.1, 1.7], "rev-vdW-DF2": [4.0, 3.4, 2.0, 0.0], "optB88-vdW": [2.7, 2.4, 1.5, -0.3], "spread": [1.4, 1.2, 1.6, 2.0]}}]}, "run_times": ["placing of the adsorbate's starts, by geometry alone: 3 s on 4 vCPUs (AMD EPYC).", "relaxations with a learned potential, and not DFT, 2 runs (83 atoms): 3 to 31 s each on one shared H100.", "anneals by molecular dynamics, and relaxations with a learned potential, and not DFT, 3 runs (83 atoms): 30 to 88 s each on one shared H100.", "search for poses with the learned potential PET-MAD-S 1.6.0 and D3 (83 atoms): 821 s on 16 vCPUs (Intel Xeon).", "r²SCAN+rVV10 relaxation, with the learned potential PET-MAD choosing the steps, 12 runs (68 to 83 atoms): 125 to 1,015 s each on 16 vCPUs (AMD EPYC, Intel Xeon).", "r²SCAN+rVV10 single point, with a search for lower electronic states, 13 runs (68 to 83 atoms): 688 to 3,076 s each on 16 vCPUs (AMD EPYC, Intel Xeon).", "r²SCAN+rVV10 relaxation of a molecule in the DFT code, with the learned potential PET-MAD choosing the steps (15 atoms): 25 s on 8 vCPUs (AMD EPYC).", "r²SCAN+rVV10 single point of a molecule in the DFT code, with a search for lower electronic states (15 atoms): 36 s on 8 vCPUs (AMD EPYC).", "search for the step's paths with the learned potential PET-MAD and D3(BJ), 5 runs (83 atoms): 787 to 3,624 s each on 16 vCPUs (AMD EPYC, Intel Xeon).", "r²SCAN+rVV10 search for saddles and their ends in the DFT code, with the learned potential PET-MAD choosing the steps, 2 runs (83 atoms): 2,406 to 5,475 s each on 32 vCPUs (Intel Xeon).", "rev-vdW-DF2 single point, with a search for lower electronic states, 4 runs (68 to 83 atoms): 312 to 452 s each on 16 vCPUs (AMD EPYC, Intel Xeon).", "optB88-vdW single point, with a search for lower electronic states, 4 runs (68 to 83 atoms): 267 to 514 s each on 16 vCPUs (AMD EPYC, Intel Xeon).", "RPBE single point, with a search for lower electronic states, 4 runs (68 to 83 atoms): 223 to 1,076 s each on 16 vCPUs (AMD EPYC, Intel Xeon).", "rev-vdW-DF2 single point of a molecule in the DFT code, with a search for lower electronic states (15 atoms): 18 s on 8 vCPUs (AMD EPYC).", "optB88-vdW single point of a molecule in the DFT code, with a search for lower electronic states (15 atoms): 18 s on 8 vCPUs (AMD EPYC).", "RPBE single point of a molecule in the DFT code, with a search for lower electronic states (15 atoms): 21 s on 8 vCPUs (AMD EPYC).", "rev-vdW-DF2 single points on 3 structures in the DFT code, with a search for lower electronic states, 2 runs (83 atoms): 2,265 to 3,685 s each on 16 vCPUs (Intel Xeon).", "optB88-vdW single points on 3 structures in the DFT code, with a search for lower electronic states, 2 runs (83 atoms): 1,149 to 3,169 s each on 16 vCPUs (AMD EPYC, Intel Xeon).", "RPBE single points on 3 structures in the DFT code, with a search for lower electronic states, 2 runs (83 atoms): 1,056 to 2,284 s each on 16 vCPUs (AMD EPYC).", "r²SCAN+rVV10 force constants by finite differences in the DFT code, 10 runs (68 to 83 atoms): 885 to 7,014 s each on 16 vCPUs (AMD EPYC, Intel Xeon).", "r²SCAN+rVV10 force constants by finite differences in the DFT code (15 atoms): 478 s on 8 vCPUs (AMD EPYC)."]}